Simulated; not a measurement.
{"formula": "YCo4Ga8", "space_group": "I4/mmm", "property": "magnetic ground state among collinear orders", "method": {"name": "r²SCAN", "program": "dft", "known_error": "On metals of V to Ni other than oxides and halides in our tests, it told rightly whether a magnet has a net moment or is an antiferromagnet in 82 of 96, made strong magnets' net moments 14% too large on average, and gave moments to 13 of 22 that have no magnetic order. Its competing phases and elements may have used any of our builds. Put on one zero, their energies agreed within 0.13 meV per atom in nine of ten, but about one magnetic run in fifty ended in another state."}, "notes": ["The moments are spins alone, and a site's is that within a sphere whose radius is about 0.4 of its atom's shortest bond.", "r²SCAN puts the magnetic metals Cr, Fe and Co too low in energy beside many of their compounds, so one that has been made can seem unstable, most of all where that element is among its competing phases.", "Plain r²SCAN's moments in the antiferromagnetic metals that we tested were about right where the measured ones are large, but 1 to 2 μB too high where those are about 2 μB or less. Plain r²SCAN also gives moments, small or large, to many metals that have no magnetic order."], "caution": "Some of these results are doubtful; see the notes after them.", "values": {"magnetic_order": "antiferromagnetic", "kind_of_order_is_decided_in_this_method": false, "net_moment_μB_per_formula_unit": 0.0, "site_moments_μB": {"Co": [1.09, -1.09]}, "list_of_orders": [{"order": "the ground state's order (spins opposed in none of the Co–Co pairs at 2.53 Å, half at 4.26 Å and none at 5.06 Å)", "energy_meV_per_magnetic_atom": -11.0}, {"order": "spins opposed in none of the Co–Co pairs at 2.53 Å, all at 4.26 Å and none at 5.06 Å", "energy_meV_per_magnetic_atom": -10.3}, {"order": "parallel spins", "energy_meV_per_magnetic_atom": 0}, {"order": "spins opposed in half of the Co–Co pairs at 2.53 Å, half at 4.26 Å and none at 5.06 Å", "energy_meV_per_magnetic_atom": 5.6}, {"order": "spins opposed in all of the Co–Co pairs at 2.53 Å, all at 4.26 Å and none at 5.06 Å", "energy_meV_per_magnetic_atom": 12.8}]}, "structure": {"cell": {"a": 8.541, "c": 5.06}, "sites": [["Y", "2a", 0, 0, 0], ["Co", "8f", 0.25, 0.25, 0.25], ["Ga", "8i", 0.343, 0, 0], ["Ga", "8j", 0.2784, 0.5, 0]], "relaxed_in": "r²SCAN", "starting_structure": "a calculated one from the Alexandria database"}, "ground_state": {"method": "r²SCAN", "program": "dft", "energy_above_hull_meV_per_atom": 43}, "notes_on_the_results": {"notes": ["By their coarse meshes of k-points, the list's energies can be several meV off.", "The magnetic order is undecided, since the lowest states are too close to rank with confidence. One of them has a net moment of 2.4 μB per formula unit, and the values are for another. Spins are parallel out to 2.53 Å, and opposed in half of the Co–Co pairs at 4.27 Å and in half at 4.96 Å. The spins form alternating (100) layers, 4.3 Å apart.", "This is the lowest state found from 11 collinear starts. The list's distances and energies, per Co, are from rougher runs with fewer k-points, on the structure relaxed from parallel spins. With the two compared states relaxed and with the full k-points, this state lies 3.7 meV per Co below parallel spins. The list leaves out further states, from +18.7 up.", "In its magnetic order, a distortion strains the crystal by up to 0.4% and shifts atoms by up to 0.02 Å, which is averaged out in the structure that is given."]}}